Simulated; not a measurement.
{"formula": "Li3AuS2", "space_group": "Ibam", "property": "large polarons", "method": {"name": "r²SCAN, by Fröhlich's model and Feynman's solution of it, from the band masses, the Born charges and the vibrations at Γ", "program": "dft", "known_error": "In our tests on six simple semiconductors and halides, the electrons' coupling lay within 20% of the value that follows from measurements in five (listed by Devreese, arXiv:cond-mat/0004497) and was half of it in CuCl (whose measured phonon we took from memory), and holes, edges of d or f bands and compounds of Pb, Bi or Po weren't tested."}, "notes": ["Spin–orbit coupling is left out. Where an edge is made of the levels of Au, other than s levels, it can change that carrier's mass severalfold, and the other values change with the mass.", "Masses are in electron masses, at the polar phonons' energy from each band edge, and α is the Fröhlich coupling. The model leaves out short-range forces, which can trap a carrier whatever its α.", "Here k is in the reciprocal vectors of the cell that is given.", "The remaining notes are on the crystal's structure and ground state.", "The gap in r²SCAN is typically 20 to 30% too narrow, by our tests.", "With spin–orbit coupling a gap in r²SCAN is usually too narrow, so it needn't be nearer the real one than the gap without."], "caution": "Some of these results are doubtful; see the notes after them.", "structure": {"cell": {"a": 5.786, "b": 11.268, "c": 6.295}, "sites": [["Li", "4a", 0, 0, 0.25], ["Li", "8g", 0, 0.2723, 0.25], ["Au", "4d", 0.5, 0, 0], ["S", "8j", 0.2069, 0.1411, 0]], "relaxed_in": "r²SCAN", "starting_structure": "a measured one from the Crystallography Open Database"}, "values": {"electron_frohlich_coupling": null, "electron_polaron_binding_meV": null, "electron_polaron_mass_m_e": null, "hole_frohlich_coupling": 1.14, "hole_polaron_binding_meV": 57, "hole_polaron_mass_m_e": 0.57, "mean_longitudinal_polar_phonon_meV": 50}, "ground_state": {"method": "r²SCAN", "program": "dft", "energy_above_hull_meV_per_atom": 0, "magnetic_order": "none"}, "notes_on_the_results": {"notes": ["ε∞ is 5.04 and ε₀ is 9.15, and 1/ε∞ − 1/ε₀, as a mean over directions, is 0.0890. The longitudinal polar modes that screen most lie between 38 and 53 meV.", "Electrons, at the zone-boundary point k = (0, 1, 0): the conductivity mass is 0.40, and α uses ⟨√m⟩² = 0.40. Summed over the polar modes, α is 0.94, and with a mean phonon of 50 meV the length √(ħ/2mω) is 13.8 Å. The polaron is bound by 46.9 meV, and its mass is 0.47. None of these numbers for the electrons counts as a value, since in r²SCAN another valley at Γ, or a flat stretch of the band, lies within 0.05 eV of their edge, and the model leaves that out.", "Holes, at the zone-boundary point k = (0, 1, 0): the conductivity mass is 0.43, and α uses ⟨√m⟩² = 0.57. Summed over the polar modes, α is 1.14, and with a mean phonon of 49 meV the length √(ħ/2mω) is 11.6 Å. The polaron is bound by 57.0 meV, and its mass is 0.57. With the band's anisotropy, the coupling is taken to add to the polaron's mass as α = 1.49 would in a round band. By direction and band, the masses run from about 0.18 to 1.3 or more, so one mass stands for them only roughly. Another valley at the zone-boundary point k = (0.5, 0.5, 0), 0.06 eV further from the gap, is left out.", "The remaining notes are on the crystal's structure and ground state.", "Learned potentials relaxed some other structures of this formula and put them higher, and DFT didn't calculate them, so one may still be lower."]}, "run_times": {"this_property": ["r²SCAN DFPT Γ-point phonons, permittivity and Born charges with their ground state (12 atoms, 75 k-points, further k-points of its own for the field's response): 29 s on 16 vCPUs (AMD EPYC).", "r²SCAN single point with band energies, 6 runs (12 atoms, 48 k-points): from 7 s (bands at 4 k-points) to 11 s (bands at 56 k-points) on 4 vCPUs (AMD EPYC), summing to 47 s.", "Together these used 11 vCPU-minutes."]}}